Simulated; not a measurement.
{"formula": "TiNiAs2", "space_group": "Pnma", "property": "plasma frequency and Fermi velocity", "method": {"name": "r²SCAN", "program": "The DFT code and BoltzTraP2 26.3.1", "known_error": "In our tests on 28 metals, its plasma frequencies missed the measured ones by 13% in the median and were mostly too high, most of all in the magnets Fe and FeSn, at 1.7 and 2.6 times the measured."}, "notes": ["BoltzTraP2 interpolated the bands from 1008 irreducible k-points. The sums over the Fermi surface are at 300 K, without spin–orbit coupling. The plasma frequency is Drude's, unscreened. All electrons are taken to have one mean free path λ, which isn't calculated. Correlations that make electrons heavier are left out."], "structure": {"cell": {"a": 5.458, "b": 3.487, "c": 12.66}, "sites": [["Ti", "4c", 0.0114, 0.25, 0.1688], ["Ni", "4c", 0.0162, 0.25, 0.4095], ["As", "4c", 0.1488, 0.25, 0.6958], ["As", "4c", 0.1992, 0.25, 0.9618]], "relaxed_in": "r²SCAN", "starting_structure": "a calculated one from the Alexandria database"}, "values": {"plasma_frequency_eV": 2.93, "rms_fermi_velocity_1e5_m_per_s": 3.19, "resistivity_times_mean_free_path_1e-16_ohm_m2": 19.2, "lowest_plasma_frequency_eV": 2.31, "highest_plasma_frequency_eV": 3.7, "resistivity_times_mean_free_path_along_best_axis_1e-16_ohm_m2": 13.1, "resistivity_times_mean_free_path_along_worst_axis_1e-16_ohm_m2": 27.9}, "ground_state": {"method": "r²SCAN", "program": "dft", "energy_above_hull_meV_per_atom": 41, "magnetic_order": "none"}, "notes_on_the_results": {"notes": ["The plasma frequency is 3.70 eV along b, 2.60 along a and 2.31 along c, with a root mean square of 2.93. On their own k-mesh, these sums have 0.49 states per eV and atom at the Fermi level.", "The resistivity times λ is 13.1 × 10⁻¹⁶ Ω m² along b, 22.8 along a and 27.9 along c, with a harmonic mean of 19.2."]}, "run_times": {"this_property": ["r²SCAN single point with band energies, 8 runs (16 atoms, 216 k-points): from 16 s (bands at 64 k-points) to 46 s (bands at 320 k-points) on 16 vCPUs (AMD EPYC), summing to 4.5 min.", "BoltzTraP2, band interpolation and Boltzmann transport, 4 runs (16 atoms, 10 bands): from 3 s (64 irreducible k-points) to 8 s (1,008 irreducible k-points) on 4 vCPUs (AMD EPYC), summing to 19 s.", "Together these used 74 vCPU-minutes."]}}